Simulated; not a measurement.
{"material": "amorphous C₄₅Si₃₉H₁₆ at 2.617 g/cm³", "family": "covalent amorphous films", "design": {"base": "C", "second": "Si", "second_percent": 39, "third": "H", "third_percent": 16, "fourth": null, "fourth_percent": 0, "packing": 105}, "nominal_atomic_percent": {"C": 45.0, "H": 16.0, "Si": 39.0}, "method": "One cell of this glass, which learned potentials quenched from the melt and DFT then relaxed. One cell's values scatter about the glass's. Springs hindered gas molecules from forming while it was hot, and where there is Si they also hinder any O from bonding to C or H. The density is an input. So fast a quench leaves far more dangling bonds than a real film has, and the composition may really crystallise or unmix. VASP then calculated the cells in r²SCAN+rVV10 at one k-point, without spin. A cell counts as relaxed if no force is over 0.15 eV/Å. A learned potential proposes how the ions follow a strain or a field, and directions in which it slides are pinned. That can leave one cell's modulus a fifth too high. The moduli are Voigt's averages, an upper bound. Neighbours are counted within 0.4 Å of the sum of their covalent radii but not across four-membered rings, and their means are over the atoms other than hydrogen. The mean bond length averages each kind of bond's median, and leaves out bonds to hydrogen. The formation energy is from the elements' crystals and molecules, whose runs had their own cutoff and k-meshes, with no correction. The electrons' responses are plain r²SCAN's. The spectrum is of independent electrons on a finer mesh, with the empty bands raised by HSE06's shift. The index is at 633 nm, from ε∞ in a finite field, with that spectrum's dispersion. A defect's absorption can pull a cell's index below √ε∞.", "check_against_measurements": {"summary": "Against measurements on deposited films, at their measured densities, this method's mean error, and its root-mean-square error in a change, were: Young's modulus 15% high and 31% (9 cases, and 4 with no value); index 31% high and 76% (10 cases, and 7 with no value); dielectric constant κ 4% low and 23% (13 cases, and 1 with no value). Over amorphous materials of all sorts, they were 1% high and 2% for 50 bond lengths, and 1% high and 13% for 53 coordination numbers. The index did no better than predicting no change. No formation energy or thermal conductivity was compared.", "properties": {"Young's modulus": {"bar": "missed, with an error in a change of 31%, against a bar of 22% and 143% for predicting no change", "least_change_taken_as_resolved": "37%"}, "dielectric constant κ": {"bar": "missed, with an error in a change of 23%, against a bar of 15% and 40% for predicting no change", "least_change_taken_as_resolved": "27%"}, "mean bond length": {"bar": "missed, with an error in a change of 2.7% among films, against a bar of 2% and 22% for predicting no change", "least_change_taken_as_resolved": "4%"}, "mean coordination number": {"bar": "missed, with an error in a change of 13% (15% among films), against a bar of 10% and 69% for predicting no change", "least_change_taken_as_resolved": "17%"}}, "failed": {"refractive index": "an error in a change of 76%, against a bar of 3.5% and 18% for predicting no change"}}, "atoms_in_the_cell": {"C": 51, "H": 18, "Si": 44}, "density_g_per_cm3": 2.617, "youngs_modulus_gpa": 256.852, "mean_coordination": 3.958, "mean_bond_length_angstrom": 1.895, "formation_energy_ev_per_atom": 0.095, "pressure_gpa": -3.774, "bulk_modulus_gpa": 135.78, "shear_modulus_gpa": 108.402, "failures": [], "structure_from_the_learned_potential": {"cubic_cell_side_angstrom": 10.58, "positions_angstrom": {"C": [[5.733, 10.488, 9.946], [0.358, 3.097, 4.323], [5.808, 7.792, 8.989], [6.306, 3.07, 7.543], [2.246, 0.05, 8.587], [6.808, 8.284, 3.929], [3.842, 1.324, 6.322], [6.657, 3.227, 0.049], [3.042, 5.698, 3.751], [9.564, 7.75, 2.38], [0.273, 9.31, 0.069], [2.945, 3.988, 6.178], [9.298, 3.17, 8.756], [9.632, 0.365, 8.519], [0.319, 0.457, 2.74], [4.08, 4.659, 1.038], [0.77, 2.286, 10.453], [3.766, 2.55, 9.184], [7.687, 5.546, 7.932], [5.877, 0.194, 8.44], [8.261, 8.266, 10.083], [7.681, 8.617, 7.123], [1.699, 7.89, 5.412], [5.267, 3.406, 3.924], [4.878, 8.913, 6.095], [2.9, 0.302, 0.875], [8.991, 6.796, 4.976], [0.436, 6.385, 0.558], [1.422, 5.83, 3.52], [6.394, 1.014, 5.059], [7.09, 5.444, 2.734], [8.518, 0.773, 0.454], [2.913, 8.011, 9.708], [8.192, 2.493, 2.873], [0.364, 7.825, 8.105], [2.04, 8.398, 2.233], [1.719, 5.049, 8.872], [4.01, 10.042, 3.722], [4.665, 5.117, 8.685], [5.77, 0.83, 2.132], [0.947, 2.476, 7.358], [2.505, 6.946, 6.397], [3.006, 2.394, 3.243], [0.388, 2.413, 1.242], [3.709, 6.007, 0.649], [0.112, 5.272, 6.355], [5.428, 5.79, 5.676], [8.906, 1.654, 5.868], [5.153, 8.609, 1.288], [7.907, 4.044, 5.306], [3.912, 7.044, 3.617]], "H": [[1.342, 0.243, 5.942], [3.846, 8.831, 6.438], [3.283, 10.268, 8.464], [8.961, 4.392, 0.997], [7.188, 0.27, 4.975], [10.081, 7.559, 8.711], [10.575, 5.386, 0.613], [8.93, 0.603, 5.595], [1.026, 4.838, 3.295], [0.133, 10.516, 3.688], [6.925, 0.5, 8.274], [3.133, 7.523, 7.073], [6.257, 5.887, 2.173], [9.553, 8.753, 2.828], [9.082, 9.519, 4.977], [8.355, 9.411, 7.48], [10.511, 8.35, 7.255], [1.294, 8.734, 5.968]], "Si": [[4.374, 6.78, 9.488], [1.154, 6.24, 7.518], [1.175, 2.195, 3.004], [2.449, 1.388, 9.967], [2.058, 1.01, 6.999], [4.77, 0.053, 5.337], [4.933, 1.765, 7.875], [9.15, 2.935, 4.455], [6.418, 1.937, 3.435], [8.115, 6.948, 3.292], [5.671, 9.543, 2.806], [3.78, 7.468, 1.82], [6.627, 1.198, 0.472], [8.784, 5.375, 6.281], [1.054, 3.692, 5.909], [7.56, 7.321, 8.521], [3.841, 4.102, 2.794], [5.34, 7.495, 4.863], [6.424, 8.736, 10.448], [9.427, 1.414, 1.915], [9.585, 1.677, 9.786], [4.067, 9.616, 0.106], [1.312, 9.945, 1.477], [8.146, 8.426, 5.342], [6.433, 4.736, 4.408], [5.952, 5.016, 7.344], [3.786, 2.719, 5.038], [7.585, 3.745, 8.88], [7.244, 2.405, 6.101], [9.232, 9.93, 9.925], [1.422, 9.005, 9.163], [3.511, 5.595, 5.545], [0.79, 7.04, 2.274], [5.918, 9.069, 7.589], [0.333, 6.543, 4.958], [3.191, 4.097, 8.126], [3.838, 0.866, 2.436], [2.789, 8.541, 3.917], [9.783, 7.82, 0.535], [2.051, 6.328, 10.283], [4.868, 3.809, 10.176], [7.714, 3.947, 1.659], [0.547, 3.543, 8.889], [9.814, 1.742, 7.41]]}}, "structure_relaxed_by_dft": {"cubic_cell_side_angstrom": 10.58, "positions_angstrom": {"C": [[5.727, 10.484, 9.947], [0.361, 3.117, 4.32], [5.804, 7.801, 8.97], [6.291, 3.089, 7.54], [2.238, 0.043, 8.585], [6.821, 8.299, 3.922], [3.839, 1.319, 6.321], [6.657, 3.254, 0.05], [3.037, 5.691, 3.763], [9.568, 7.745, 2.381], [0.273, 9.3, 0.059], [2.95, 3.988, 6.192], [9.285, 3.142, 8.736], [9.604, 0.345, 8.489], [0.31, 0.475, 2.686], [4.088, 4.676, 1.03], [0.778, 2.254, 10.46], [3.771, 2.551, 9.183], [7.691, 5.54, 7.944], [5.881, 0.202, 8.441], [8.261, 8.255, 10.085], [7.686, 8.617, 7.116], [1.692, 7.903, 5.444], [5.267, 3.414, 3.916], [4.891, 8.924, 6.088], [2.902, 0.302, 0.877], [8.987, 6.788, 4.98], [0.458, 6.369, 0.58], [1.425, 5.838, 3.542], [6.391, 1.034, 5.066], [7.089, 5.448, 2.728], [8.497, 0.775, 0.436], [2.891, 7.995, 9.701], [8.184, 2.508, 2.867], [0.346, 7.797, 8.111], [2.045, 8.413, 2.25], [1.73, 5.02, 8.891], [4.004, 10.049, 3.721], [4.659, 5.126, 8.668], [5.765, 0.83, 2.129], [0.954, 2.464, 7.36], [2.512, 6.941, 6.417], [2.999, 2.398, 3.248], [0.423, 2.445, 1.243], [3.767, 6.011, 0.668], [0.109, 5.257, 6.364], [5.436, 5.793, 5.677], [8.92, 1.652, 5.846], [5.153, 8.594, 1.287], [7.904, 4.038, 5.311], [3.926, 7.059, 3.651]], "H": [[1.335, 0.243, 5.92], [3.848, 8.857, 6.42], [3.284, 10.265, 8.481], [8.966, 4.387, 0.985], [7.185, 0.286, 4.976], [10.065, 7.526, 8.726], [0.032, 5.362, 0.676], [8.95, 0.589, 5.603], [1.01, 4.847, 3.316], [0.095, 10.528, 3.631], [6.932, 0.523, 8.278], [3.143, 7.509, 7.105], [6.248, 5.91, 2.184], [9.532, 8.756, 2.819], [9.11, 9.526, 4.988], [8.376, 9.406, 7.465], [10.49, 8.291, 7.239], [1.298, 8.75, 6.008]], "Si": [[4.367, 6.801, 9.425], [1.15, 6.214, 7.528], [1.171, 2.195, 3.0], [2.474, 1.381, 9.962], [2.063, 0.999, 6.985], [4.772, 0.059, 5.328], [4.938, 1.775, 7.867], [9.146, 2.931, 4.454], [6.414, 1.938, 3.434], [8.116, 6.946, 3.29], [5.665, 9.543, 2.811], [3.769, 7.478, 1.867], [6.613, 1.206, 0.464], [8.785, 5.368, 6.286], [1.062, 3.692, 5.923], [7.565, 7.322, 8.509], [3.826, 4.112, 2.837], [5.351, 7.503, 4.871], [6.426, 8.729, 10.445], [9.401, 1.438, 1.904], [9.579, 1.661, 9.769], [4.065, 9.608, 0.118], [1.312, 9.942, 1.467], [8.156, 8.435, 5.341], [6.436, 4.745, 4.41], [5.955, 5.026, 7.332], [3.781, 2.721, 5.048], [7.58, 3.757, 8.867], [7.253, 2.41, 6.113], [9.236, 9.925, 9.911], [1.398, 8.999, 9.144], [3.513, 5.593, 5.548], [0.797, 7.045, 2.298], [5.929, 9.082, 7.576], [0.327, 6.543, 4.973], [3.196, 4.082, 8.117], [3.837, 0.868, 2.439], [2.785, 8.542, 3.95], [9.797, 7.806, 0.534], [2.052, 6.321, 10.268], [4.881, 3.806, 10.125], [7.706, 3.954, 1.653], [0.534, 3.519, 8.891], [9.811, 1.738, 7.397]]}}, "run_times": ["melt and quenches on learned NEPs in LAMMPS, and an anneal on PET-MAD-S 1.6, 6 runs (112 to 113 atoms): 2,830 to 5,037 s each on 4 vCPUs (AMD EPYC, Intel Xeon).", "r²SCAN+rVV10 relaxation in VASP, 6 runs (112 to 113 atoms): 244 to 944 s each on 16 vCPUs (AMD EPYC, Intel Xeon).", "r²SCAN response to a field in VASP, with no result, 3 runs: 69 to 84 s each on 16 vCPUs (AMD EPYC).", "r²SCAN+rVV10 elastic constants in VASP, 6 runs (112 to 113 atoms): 791 to 1,185 s each on 16 vCPUs (AMD EPYC, Intel Xeon).", "HSE06 levels in VASP, 4 runs (112 to 113 atoms): 60 to 786 s each on 16 vCPUs (AMD EPYC, Intel Xeon).", "r²SCAN optical spectrum in VASP, 4 runs (112 to 113 atoms): 444 to 725 s each on 16 vCPUs (AMD EPYC).", "r²SCAN response to a field in VASP (112 atoms): 1,144 s on 16 vCPUs (AMD EPYC).", "r²SCAN+rVV10 force constants in VASP (112 atoms): 801 s on 16 vCPUs (AMD EPYC)."]}